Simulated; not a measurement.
{"formula": "MgCoSn", "space_group": "Pnma", "property": "electric field gradients and quadrupole couplings", "method": {"name": "r²SCAN", "program": "dft", "known_error": "In our tests on 74 crystals, none a known magnet or with a U, 83 quadrupole couplings lay typically 10% from the measured ones, but small ones can be far off, and in four salts with nearly degenerate d orbitals Fe's Mössbauer splittings were mostly 1.6 to 3 times too large."}, "notes": ["The gradients are for atoms at rest. Vzz is the tensor's principal value of largest size. A coupling is the size of eQVzz/h, for the isotope's tabulated quadrupole moment Q (Stone, IAEA, INDC(NDS)-0833, 2021).", "Spin–orbit coupling is left out, which can move the gradients at and beside Sn. In our tests it moved some heavy elements' by next to nothing, and Bi's in Bi₂Se₃ by over half.", "The gradients are those of the magnetic state, whose order, uneven filling of the orbitals or slight distortion can give a site a gradient or an asymmetry that the structure's symmetry forbids. Where it makes a site's atoms differ, the largest is given. An NQR line leaves out the hyperfine field of that order, which would split it.", "The remaining notes are on the crystal's structure and ground state.", "r²SCAN puts the magnetic metals Cr, Fe and Co too low in energy beside many of their compounds, so one that has been made can seem unstable, most of all where that element is among its competing phases. r²SCAN puts grey tin, the reference for Sn, about 0.1 eV per atom too far below white tin, the metal (against the real difference in Mehl et al., arXiv:2010.07168). So a metal's formation energy can be about 0.1 eV too high for each Sn atom, as our fit to measured intermetallics also finds, with a wide scatter. That changes its energy above the hull only where elemental Sn is a competing phase.", "r²SCAN can give a metal moments that are too large, or that the real one lacks, and can choose the wrong order."], "caution": "Some of these results are doubtful; see the notes after them.", "structure": {"cell": {"a": 8.445, "b": 4.308, "c": 6.147}, "sites": [["Mg", "4c", 0.1127, 0.25, 0.2108], ["Co", "4c", 0.3922, 0.25, 0.9811], ["Sn", "4c", 0.1565, 0.25, 0.7131]], "relaxed_in": "r²SCAN", "starting_structure": "a calculated one from the Open Quantum Materials Database"}, "values": {"sites": {"Mg": {"Vzz_1e21_V_per_m2": 2.27, "asymmetry": 0.76, "isotope": "25Mg", "quadrupole_coupling_size_MHz": 10.9, "highest_NQR_line_MHz": 3.01}, "Co": {"Vzz_1e21_V_per_m2": 2.31, "asymmetry": 0.33, "Vzz_axis": "at 89° to its shortest bond (to Sn)", "isotope": "59Co", "quadrupole_coupling_size_MHz": 23.5, "highest_NQR_line_MHz": 4.98}, "Sn": {"Vzz_1e21_V_per_m2": 20.1, "asymmetry": 0.59}}}, "ground_state": {"method": "r²SCAN", "program": "dft", "energy_above_hull_meV_per_atom": 87, "magnetic_order": "antiferromagnetic"}, "notes_on_the_results": {"notes": ["By Löwdin's projections, Co's d orbitals hold 8.07 electrons, and dxy + dx²−y² − (dxz + dyz)/2 − dz² is +0.04, with z along the axis of Vzz. These counts move charge from anions to cations, so they compare only between sites with like neighbours, and to about 0.03 electron. A positive imbalance makes Vzz more positive, but uneven p orbitals, which aren't counted, often outweigh it.", "At Mg and Sn, a coarser mesh of k-points may change the gradient by up to a quarter, or by 0.04 × 10²¹ V/m² where it is small.", "The remaining notes are on the crystal's structure and ground state.", "In its magnetic order, a distortion shifts atoms by up to 0.06 Å, which is averaged out in the structure that is given."]}, "run_times": {"this_property": ["r²SCAN single point with electric field gradients, 2 runs (24 atoms, spin-polarised): 93 s (192 k-points) and 2.4 min (432 k-points) on 16 vCPUs (AMD EPYC).", "r²SCAN single point (24 atoms, 192 k-points, spin-polarised): 1.9 min on 16 vCPUs (AMD EPYC).", "Together these used 94 vCPU-minutes."]}}